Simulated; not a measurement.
{"formula": "BaSrGeO4", "space_group": "P2_1/m", "property": "relaxed structure and formation energy", "method": {"name": "r²SCAN", "program": "dft", "known_error": "On oxides and halides in our tests, it missed measured formation enthalpies by 0.07 eV per atom and volumes by 1% on average. Its competing phases and elements may have used any of our builds. Put on one zero, their energies agreed within 0.13 meV per atom in nine of ten, but about one magnetic run in fifty ended in another state."}, "notes": ["A learned potential took the relaxation's first steps, and DFT finished it. No distortion of lower symmetry was looked for, except any that an order of spins or orbitals brings, so the crystal may be unstable against one.", "The hull is built from a list of measured and predicted phases of these elements, in the same method. Most of those were relaxed by a learned potential and then loosely by DFT, which in a few left the potential's cell as it was.", "A label such as O1 counts that element's sites, in the structure's order.", "The formation energy is relative to bcc Ba, fcc Sr (ferromagnetic in r²SCAN, unlike the real metal; the moments lower that metal by about 8 meV per Sr atom), diamond Ge and O₂ molecules.", "The gap in r²SCAN is typically 20 to 30% too narrow, by our tests."], "values": {"formation_energy_eV_per_atom": -2.682, "energy_above_hull_meV_per_atom": 62, "cohesive_energy_eV_per_atom": 5.41, "band_gap_eV": 4.51, "gap_is_direct": true, "least_direct_gap_eV": 4.51, "density_g_per_cm3": 5.05, "volume_Å3_per_atom": 16.99, "magnetic_order": "none", "dimensions_of_bonding": 3, "is_polar": false, "nearest_neighbours_Å": {"Ge–O": 1.76, "Sr–O": 2.49, "Ba–O": 2.66}, "neighbours": {"Ba": "8 O at 2.66 to 3.09 Å", "Sr": "8 O (6 at 2.49 to 2.72 and 2 at 3.22 Å) and 2 Ge at 3.10 and 3.12 Å [1 more O at 3.41 Å]", "Ge": "4 O (2 at 1.76 and 2 at 1.77 Å) [GeO₄ tetrahedron, angles 102 to 112°]", "O1": "1 Ge at 1.76 Å, 3 Sr (1 at 2.57 and 2 at 3.22 Å) and 1 Ba at 2.66 Å", "O2": "1 Ge at 1.76 Å, 1 Sr at 2.52 Å and 3 Ba (1 at 2.68 and 2 at 3.09 Å)", "O3": "1 Ge at 1.77 Å, 2 Sr at 2.49 and 2.72 Å and 2 Ba at 2.80 and 2.92 Å"}, "shortest_distances_of_other_pairs_Å": {"Ba–Ge": 3.46, "Ba–Sr": 3.59, "Sr–Sr": 3.67}, "lowest_mixture_of_other_formulas": [{"formula": "Ba2GeO4", "space_group": "P2_1/c", "share_of_atoms": 0.5, "formation_energy_eV_per_atom": -2.717, "structure_is_from": "the Materials Project"}, {"formula": "Sr2GeO4", "space_group": "Pna2_1", "share_of_atoms": 0.5, "formation_energy_eV_per_atom": -2.746, "structure_is_from": "the Materials Project"}], "energy_above_that_mixture_meV_per_atom": 50}, "structure": {"cell": {"a": 5.833, "b": 5.937, "c": 7.264, "beta": 109}, "sites": [["Ba", "2e", 0.203, 0.25, 0.427], ["Sr", "2e", 0.3057, 0.25, 0.9656], ["Ge", "2e", 0.7445, 0.25, 0.8094], ["O", "2e", 0.9167, 0.25, 0.0578], ["O", "2e", 0.9354, 0.25, 0.6645], ["O", "4f", 0.4571, 0.5188, 0.2414]], "relaxed_in": "r²SCAN", "before_relaxation": {"source": "a calculated one from the Alexandria database", "space_group": "P2_1/m", "cell": {"a": 5.93, "b": 6.047, "c": 7.31, "beta": 108.7}, "sites": [["Ba", "2e", 0.2067, 0.25, 0.4279], ["Sr", "2e", 0.3061, 0.25, 0.9651], ["Ge", "2e", 0.7495, 0.25, 0.8121], ["O", "2e", 0.9236, 0.25, 0.06], ["O", "2e", 0.9384, 0.25, 0.6645], ["O", "4f", 0.4523, 0.5207, 0.2381]]}}, "notes_on_the_results": {"notes": ["Through its 8 O, Ba shares faces with 2 Sr, edges with 4 Ba, 2 Sr and 3 Ge, and corners with 2 Ba, 4 Sr and 2 Ge. Through its 8 O, Sr shares faces with 2 Ba, edges with 2 Ba, 4 Sr and 4 Ge, and corners with 4 Ba and 2 Sr. Through its 4 O, Ge shares edges with 3 Ba and 4 Sr, and corners with 2 Ba.", "The crystal lies 62 meV per atom above another structure of this formula, one built by analogy with a form of SrPbGeO₄, in space group P2_12_12_1. That structure has a formation energy of −2.744 eV per atom and 15.7 Å³ per atom, and is listed with 28 atoms in its primitive cell. On its own mesh of k-points, that structure's gap is 4.8 eV in r²SCAN.", "No moments survive from a start with parallel spins.", "The band gap is direct, at Γ."]}, "run_times": {"relaxation_and_ground_state": ["The learned potential PET-MAD, first guess at the structure, which DFT may not use (14 atoms): 19 s on 4 vCPUs (AMD EPYC).", "r²SCAN single point, 2 runs (14 atoms): 17 s (40 k-points, spin-polarised) and 21 s (160 k-points) on 4 vCPUs (AMD EPYC).", "r²SCAN relaxation (14 atoms, 40 k-points, 4 steps): 9 s on 16 vCPUs (AMD EPYC).", "r²SCAN single point with band energies (14 atoms, 40 k-points, bands at 113 k-points): 11 s on 16 vCPUs (AMD EPYC).", "r²SCAN single point with band energies (14 atoms, 40 k-points, bands at 21 k-points): 12 s on 4 vCPUs (AMD EPYC).", "Together these used 9.9 vCPU-minutes."]}}